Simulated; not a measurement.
{"step": "COH* → CO* + H*", "face": "CoAl(110)", "about": "Part of a network of reactions for the thermal atomic layer deposition of CoAl on itself. The slab was cut from the crystal at rev-vdW-DF2's lattice (a = 2.839 Å), and is 6.2 Å thick, with its lowest 50% of atoms held and Al and Co outermost. It's the face that NiAl and RhAl have lowest in rev-vdW-DF2, and its surface energy is 5% above that of CoAl's own lowest, (210), at the middle of the film's range of chemical potentials. In rev-vdW-DF2's tests of this slab with Cl, CO and an adatom, a finer k-mesh than the energies' moved an energy of adsorption by up to 0.02 eV (0.8%), a wider cell (where the site was the same) by 0.006 eV (0.3%), and more held layers by 0.04 eV (1.9%), where the percentages are of those energies' mean size. The clean slab has no moment in rev-vdW-DF2, but r²SCAN+rVV10 has a magnetic state that is 41 meV an atom lower, which isn't used.", "method": "Plane-wave PAW DFT in our DFT code. rev-vdW-DF2 made the structures and vibrations, from starts that learned potentials proposed, and r²SCAN+rVV10, optB88-vdW and RPBE are single points on those structures. optB88-vdW is close kin to rev-vdW-DF2, so their agreement shows little, and RPBE has no dispersion, so it binds large fragments too weakly. A star marks what is adsorbed. Each fragment is alone in its cell on a clean face, where a film that grows is crowded and rough. Energies are electronic, with no zero-point energy unless they say so. The slab is Al32Co32, with its lowest 32 atoms held, in a cell of 0.91 nm² by 22.5 Å, with a dipole correction. Its k-mesh is 2×2 shifted for structures and 3×3 shifted for energies, which are extrapolated from a Gaussian smearing of 0.2 eV. Each energy had a search for lower electronic states. rev-vdW-DF2's also tested for a magnet, and the other methods have spin only where it found one. Wavenumbers are with the slab held still, so by the reduced mass the stretch of a bond to one of its atoms is too low, by up to about half where that atom is much the lighter. Reactants and products are each at their lowest found, and apart, from runs that aren't among those timed here. Atoms count as bonded within 1.22 times the sum of their covalent radii plus 0.1 Å, and hollows of different stacking aren't told apart.", "search": "The learned potential PET-MAD began 18 scans and 40 guesses with the bonds half made, and refined the lowest, which it also tried at 24 other places. Another learned potential climbed from 32 copies of the lowest tops. DFT tried 1 of the lowest paths, and a lower one may exist. Moves between sites and conformers are taken to be faster than the step. One calculator jumped between all these structures, which is the likely cause of any warning on its trajectory's energy.", "known_errors": ["Against 15 barriers of small molecules on Ru, Rh, Ir and NiAl, derived from measurements (three are those of functionals that match molecular beams, one of them RPBE), the mean absolute error was 0.41 eV (46% of the mean size) in rev-vdW-DF2, 0.50 (55%) in r²SCAN+rVV10, 0.35 (39%) in optB88-vdW and 0.16 (18%) in RPBE. On average rev-vdW-DF2 put the 7 from the gas 0.56 eV (77%) too low, the 5 splittings on the surface 0.29 eV (31%) too low and the 3 recombinations 0.28 eV (22%) too high. In rev-vdW-DF2, 29 differences between them of over 0.2 eV (0.87 on average) were 58% off, and 86% had the right sign. So rev-vdW-DF2 missed our pass mark (0.2 eV and 25%, with differences under 50% off and 85% right in sign). RPBE met it. Trends between faces are barely tested. No measured case had a halogen, a precursor or a large ligand, or was on Mo or a silicide.", "A random 162 steps were searched again on PET-MAD alone, about three times as hard and from another seed. In rev-vdW-DF2 its top was over 0.1 eV lower (about 14% of a typical barrier) in 24, and that much higher in 11. Only 10 of the lower ones were converged saddles that lead to the products, and those were at most 0.5 eV lower.", "As a test of the program alone, VASP made r²SCAN+rVV10 single points on the same structures for 1099 steps of smaller fragments without spin. Its barriers differed from our DFT code's by a mean 0.004 eV (0.6% of their mean size), and by at most 0.03."], "outcome": "The top is a saddle that was converged on DFT's forces, with a negative curvature along its mode. DFT relaxations from its two sides gave the structures before and after it. Those could stop at 0.05 eV/Å, so either may be a shelf and no true minimum.", "top_above_the_reactants_eV": {"rev-vdW-DF2": 0.89, "r²SCAN+rVV10": 0.98, "optB88-vdW": 0.93, "RPBE": 0.97, "range": "0.09 eV, 10% of their mean size (0.09 eV without RPBE)"}, "reaction_energy_eV": {"rev-vdW-DF2": -1.27, "r²SCAN+rVV10": -1.36, "optB88-vdW": -1.32, "RPBE": -1.35, "range": "0.09 eV, 7% of their mean size (0.09 eV without RPBE)", "signs": "agree"}, "rates": {"about": "By transition-state theory, at kT/h over the highest in free energy of the top and the two sides, with no tunnelling, diffusion or count of equivalent paths. Where two fragments meet, a constant is per site, and is to be multiplied by both coverages. The adsorbate's atoms vibrate harmonically on a rigid slab, with imaginary modes and those under 50 cm⁻¹ raised to that, which understates the entropy of what is loosely bound.", "°C": [200, 300, 400], "forward": {"rev-vdW-DF2_zero_point_change_to_the_top_eV": -0.2, "rev-vdW-DF2_prefactor_over_the_top_at_300_°C_per_s": "1.1e+13", "log10_rate_constant_per_s": {"rev-vdW-DF2": [5.5, 6.9, 7.9], "r²SCAN+rVV10": [4.6, 6.1, 7.2], "optB88-vdW": [5.2, 6.6, 7.6], "RPBE": [4.7, 6.3, 7.3], "range": [0.9, 0.8, 0.7], "range_without_RPBE": [0.9, 0.8, 0.7]}}, "backward": {"rev-vdW-DF2_zero_point_change_to_the_top_eV": -0.07, "rev-vdW-DF2_prefactor_over_the_top_at_300_°C_per_s": "2.4e+12", "log10_rate_constant_per_s": {"rev-vdW-DF2": [-9.9, -6.0, -3.2], "r²SCAN+rVV10": [-11.8, -7.6, -4.6], "optB88-vdW": [-10.8, -6.7, -3.8], "RPBE": [-11.5, -7.3, -4.3], "range": [1.9, 1.6, 1.4], "range_without_RPBE": [1.9, 1.6, 1.4]}}}, "in_rev-vdW-DF2": {"apart": {"COH*": "C to 2 Al and 2 Co", "CO*": "C to 1 Co", "H*": "H to 2 Co"}, "along_the_path": {"before": {"eV_against_the_top_on_the_structures_mesh": -0.91, "parting_O2–H3_Å": 0.98, "bonded": "C to 2 Al and 2 Co"}, "top": {"eV_against_the_top_on_the_structures_mesh": 0.0, "parting_O2–H3_Å": 1.29, "bonded": "C to 2 Al and 2 Co; H to 1 Co"}, "after": {"eV_against_the_top_on_the_structures_mesh": -1.95, "parting_O2–H3_Å": 3.21, "bonded": "C to 2 Al and 2 Co; H to 2 Co"}}, "at_the_top": {"bonds_to_the_slab_Å": {"C1–Co(s)": [1.76, 1.96], "C1–Al(s)": [2.46, 2.46], "H3–Co(s)": [1.81]}, "own_bonds_Å": {"C1–O2": 1.27}, "bader_charge_e": -0.69, "bader_charges_e": {"C1": 0.08, "O2": -1.03, "H3": 0.26}, "work_function_eV": {"clean": 5.0, "with_it": 5.1}, "d_band_centre_of_the_bonded_atoms_when_clean_eV": -0.72, "largest_move_of_a_slab_atom_Å": 0.17, "wavenumbers_cm-1": "1579i 105 214 289 361 440 568 1234 1507", "structure_Å": "C1 0.00 0.00 1.17; O2 -0.36 -0.51 2.28; H3 -1.02 -1.45 1.68; Al(s) -1.78 1.16 -0.06; Al(s) 1.69 -1.29 -0.06; Co(s) 0.70 0.98 -0.10; Co(s) -0.86 -1.22 -0.10"}}, "run_times": ["a search for a fragment's poses with the learned potential PET-MAD (67 atoms): 149 s on 16 vCPUs (AMD EPYC).", "a search for a step's saddles with the learned potential PET-MAD (67 atoms): 1,272 s on 16 vCPUs (AMD EPYC).", "rev-vdW-DF2 search for a saddle and its ends in our DFT code, with the learned potential PET-MAD choosing the steps (67 atoms): 403 s on 16 vCPUs (AMD EPYC).", "rev-vdW-DF2 relaxation of a slab in our DFT code (64 atoms): 17 s on 16 vCPUs (AMD EPYC).", "rev-vdW-DF2 single point on a slab in our DFT code, with a search for lower electronic states, 3 runs (64 to 67 atoms): 11 to 432 s each on 16 vCPUs (AMD EPYC).", "r²SCAN+rVV10 single point on a slab in our DFT code, with a search for lower electronic states, 2 runs (64 to 67 atoms): 62 to 102 s each on 16 vCPUs (AMD EPYC).", "optB88-vdW single point on a slab in our DFT code, with a search for lower electronic states, 2 runs (64 to 67 atoms): 23 to 46 s each on 16 vCPUs (AMD EPYC, Intel Xeon).", "RPBE single point on a slab in our DFT code, with a search for lower electronic states, 2 runs (64 to 67 atoms): 15 to 23 s each on 16 vCPUs (AMD EPYC).", "searches for saddles and their ends with a learned potential, and not DFT (67 atoms): 24 s on one shared H100.", "rev-vdW-DF2 force constants of an adsorbate by finite differences in our DFT code (67 atoms): 198 s on 16 vCPUs (AMD EPYC)."]}